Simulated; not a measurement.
{"formula": "ZrPd6Al", "space_group": "P4/mmm", "property": "Bader charges", "method": {"name": "r²SCAN, with Bader's analysis of the density", "program": "our DFT code", "known_error": "In our tests on over 100 crystals, our DFT code's and VASP's mean charges of an element differed by 0.01 e in the median, and by about 0.3 e at most, in perchlorates, where our DFT code's match a calculation with all the electrons."}, "notes": ["Sites are numbered by element in the order of the structure's list, and are given only where an element's atoms differ by 0.05 e or more.", "A Bader charge is not an oxidation state: in a salt it's usually smaller, and in an alloy it also counts how the atoms share the space.", "Our own script averages the atoms' charges, and gives any maximum of the density on a bond between two like atoms of a non-metal or metalloid to those atoms.", "Electrons between the atoms, as in an electride, count as an atom's unless the density has a maximum there."], "structure": {"cell": {"a": 3.963, "c": 7.77}, "sites": [["Zr", "1a", 0, 0, 0], ["Pd", "1c", 0.5, 0.5, 0], ["Pd", "1d", 0.5, 0.5, 0.5], ["Pd", "4i", 0, 0.5, 0.258], ["Al", "1b", 0, 0, 0.5]], "relaxed_in": "r²SCAN", "starting_structure": "a calculated one from the Alexandria database"}, "values": {"mean_charges_e": {"Zr": 1.82, "Pd": -0.58, "Al": 1.63}, "charges_of_unlike_sites_e": {"Pd1": -0.58, "Pd2": -0.51, "Pd3": -0.59}, "mean_basin_volumes_Å3": {"Zr": 12.3, "Pd": 17.0, "Al": 7.9}}, "ground_state": {"method": "r²SCAN", "program": "our DFT code", "energy_above_hull_meV_per_atom": 0, "magnetic_order": "none"}, "run_times": {"this_property": ["Our DFT code, r²SCAN single point with Bader charges (8 atoms, 810 k-points): 24 s on 4 vCPUs (AMD EPYC)."]}}